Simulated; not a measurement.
{"formula": "Sc2RuIn", "space_group": "P4/mmm", "property": "electron–phonon coupling and superconductivity", "method": {"name": "Harmonic phonons and their coupling to the electrons by linear response in r²SCAN, without spin–orbit coupling, and then the isotropic Eliashberg equations, with an assumed μ* of 0.13, the conventional value (arXiv:cond-mat/9604124), which we take at the phonons' root mean square energy", "program": "dft", "known_error": "In our tests on 39 superconductors it gave 0.3 to 5.5 times the measured transition temperature, and typically 1.3 times, on 20 its λ was typically 1.5 times the value inferred from experiment, and a few metals that hardly superconduct, or don't, got transitions of up to 12 K."}, "notes": ["The mesh of phonons stands for a supercell 12 Å wide. The electrons' smearing of 0.4 eV, with which the phonons were calculated, can hide a weak charge-density wave. For the sums over the Fermi surface, the phonons and their coupling were interpolated onto a much denser mesh.", "With an eighth of the points on the mesh for the Fermi surface, λ comes out within 1%. The full mesh's density of states is within 3% of the converged one. The phonons' own mesh wasn't refined. At q = (0, 0, 0.5), q = (0.5, 0, 0.5) and q = (0.5, 0.5, 0.5) in the reciprocal axes of the cell that is given, where a distortion would double the primitive cell, the phonons are merely interpolated, so an instability there could be missed.", "A transition temperature of zero means that none was found down to 0.1 K."], "structure": {"cell": {"a": 3.297, "c": 7.112}, "sites": [["Sc", "2g", 0, 0, 0.2118], ["Ru", "1c", 0.5, 0.5, 0], ["In", "1d", 0.5, 0.5, 0.5]], "relaxed_in": "r²SCAN", "starting_structure": "a measured one from the Crystallography Open Database"}, "values": {"electron_phonon_coupling_lambda": 0.21, "lambda_by_the_element_that_moves": {"Sc": 0.09, "Ru": 0.03, "In": 0.09}, "three_lowest_branches_share_of_lambda_percent": 49, "most_strongly_coupled_share_of_the_zone_that_gives_half_of_lambda_percent": 42, "superconducting_temperature_K": 0.0, "superconducting_temperature_at_other_mu_star_K": {"0.10": 0, "0.16": 0}, "superconducting_temperature_anisotropic_K": 0.0, "sommerfeld_coefficient_with_phonon_enhancement_mJ_per_K2_per_mol_of_formula_units": 3.4, "states_of_both_spins_at_fermi_level_per_eV_per_atom": 0.3, "plasma_energy_eV": 4.3, "root_mean_square_fermi_speed_1e6_m_per_s": 0.68, "coupling_weighted_logarithmic_mean_phonon_energy_meV": 16, "coupling_weighted_root_mean_square_phonon_energy_meV": 20, "lambda_times_mean_square_phonon_energy_meV2": 83, "phonon_energy_below_which_half_of_lambda_lies_meV": 14, "highest_phonon_energy_meV": 38}, "ground_state": {"method": "r²SCAN", "program": "dft", "energy_above_hull_meV_per_atom": 0, "magnetic_order": "none"}, "run_times": {"this_property": ["r²SCAN single point (4 atoms, 128 k-points): 5 s on 4 vCPUs (AMD EPYC).", "r²SCAN relaxation (4 atoms, 486 k-points, 3 steps): 8 s on 4 vCPUs (AMD EPYC).", "r²SCAN relaxation (4 atoms, 2,700 k-points, 3 steps): 10 s on 16 vCPUs (AMD EPYC).", "r²SCAN DFPT electron–phonon coupling with its ground state, Boltzmann resistivity and Eliashberg equations (4 atoms, 432 k-points, 16-point q-mesh, 16,000-point fine k- and q-mesh): 18 min on 16 vCPUs (AMD EPYC).", "Together these used 4.7 vCPU-hours."]}}